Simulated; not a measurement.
{"formula": "Ba2AlNbO6", "space_group": "Fm-3m", "property": "band gap under pressure", "method": {"name": "r²SCAN, from cells of slightly less and more volume with the shape and atoms relaxed, at 0 K", "program": "dft", "known_error": "In our tests of r²SCAN on nine mostly stiff crystals without moments, the gap's dE/d ln V was on average 1.0 eV from the measured one and its dE/dP 7 meV per GPa, though a soft crystal's error per GPa can be many times that."}, "notes": ["The remaining notes are on the crystal's structure and ground state.", "In a wide-gap oxide of Ti, V, Nb, Ta, Mo or W, the gap in r²SCAN is typically 0 to 15% below the measured edge of absorption, by our tests."], "values": {"gap_slope_with_pressure_meV_per_GPa": 11.1, "gap_slope_with_log_volume_eV": -1.95, "least_direct_gap_slope_with_log_volume_eV": -1.92, "hydrostatic_bulk_modulus_GPa": 175}, "structure": {"cell": {"a": 7.976}, "sites": [["Ba", "8c", 0.25, 0.25, 0.25], ["Al", "4a", 0, 0, 0], ["Nb", "4b", 0.5, 0.5, 0.5], ["O", "24e", 0.2476, 0, 0]], "relaxed_in": "r²SCAN", "starting_structure": "a calculated one from the Alexandria database"}, "ground_state": {"method": "r²SCAN", "program": "dft", "energy_above_hull_meV_per_atom": 10, "band_gap_eV": 3.48, "magnetic_order": "none"}, "notes_on_the_results": {"notes": ["With 2% less and more volume (steps of 0.02 in ln V), and the shape and atoms relaxed, the pressure changes by +3.67 and −3.35 GPa, which is a bulk modulus of 175 GPa.", "The r²SCAN gap changes by +39 meV when squeezed and by −39 meV when stretched, so dE/d ln V is −1.95 eV and dE/dP is 11.1 meV per GPa.", "The least direct gap changes by +39 meV when squeezed and by −38 meV when stretched, so its dE/d ln V is −1.92 eV and its dE/dP is 11.0 meV per GPa."]}, "run_times": {"this_property": ["r²SCAN relaxation in a fixed cell, 3 runs (10 atoms, 7×7×7 k-mesh): from 9 s (1 step) to 15 s (3 steps) on 4 vCPUs (AMD EPYC), summing to 38 s.", "r²SCAN single point with band energies, 3 runs (10 atoms, 4×4×4 k-mesh): from 7 s (bands at 22 k-points) to 7 s (bands at 23 k-points) on 4 vCPUs (AMD EPYC), summing to 21 s.", "Together these used 3.9 vCPU-minutes."]}}